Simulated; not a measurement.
{"material": "amorphous SiO₂/largely crystalline HfO₂ with an oxide layer of 50% Ca and 50% Ga", "family": "dipole layers between amorphous silica and largely crystalline hafnia", "design": {"dopant": "Ca", "codopant": "Ga", "share": 50}, "added_cations_1e14_per_cm2": {"Ca": 3.63, "Ga": 3.63}, "method": "Learned potentials made this structure. NEP89 quenched the two films, and PET-MAD relaxed them, and then, with every mass set to 25 u, melted the middle of the stack at 5000 K, held it at 3200 K for 4.5 ps, cooled it to 1400 K in 9 ps and then to 100 K, and relaxed it. r²SCAN at 500 eV (PAW, Γ point, dipole correction) then relaxed it for up to 12 steps, towards 0.12 eV/Å. Atoms tagged 0 stayed where the potentials put them, and those tagged 2 moved as one body. The undoped stacks' and crystalline oxides' values were calculated beforehand in the DFT code, with the same PAW files. A threshold shift is the vacuum step of a blank, which is the same stack with a layer of HfO₂, less this stack's.", "check_against_measurements": "This method missed its check: for six elements, differences between mean shifts were 0.32 V off, where 0.25 was allowed and predicting no change gives 0.44. That supports a large change's direction, and not its size. The other quantities are unchecked. No measured shift was compared for Ca. No measured shift was compared for Ga.", "limits": "There is no silicon channel, gate metal or fixed charge, and the layer was put at the interface by hand. The potentials have no explicit long-range electrostatics. PET-MAD's energies favour large dipoles more than r²SCAN's do, so it probably exaggerates differences between layers. The slab's free faces can set its gap. The melt's height is fixed by an assumed volume for each oxide, which the added thickness mostly repeats.", "note": "This is one small glass. Its step scatters from glass to glass by 0.6 to 1.2 V, depending on the layer, so only the mean of many is a prediction. A state's shares are as the DFT code divides it among the atoms, and another division would give other shares.", "zero_of_the_shifts": "The blank only adds HfO₂ to HfO₂, which should shift nothing, yet its vacuum step lies 0.26 ± 0.05 V from that of the stack with no layer, for an unknown cause. So the zero of these shifts is unsure by about that much, and those from the blank were mostly more negative than the measured ones.", "threshold_shift_of_all_cells_V": {"mean": -0.454, "standard_error": 0.081, "cells": 127, "mean_from_the_stack_with_no_layer": -0.193}, "r2SCAN": {"vacuum_step_hafnia_less_silica_eV": -0.639, "slab_gap_eV": 3.975, "highest_filled_state_shares": {"O": 0.94, "Si": 0.0, "Hf": 0.01, "Ca": 0.02, "Ga": 0.03}, "lowest_empty_state_shares": {"O": 0.59, "Si": 0.06, "Hf": 0.07, "Ca": 0.07, "Ga": 0.21}, "threshold_shift_V": -1.038, "largest_force_left_eV_per_angstrom": 0.073, "dopants": {"Ca": {"effective_coordination_number": 4.51, "oxygen_bond_angstrom": 2.323, "share_of_its_oxygens_on_Si": 0.28, "share_of_its_oxygens_on_Hf": 0.67}, "Ga": {"effective_coordination_number": 4.09, "oxygen_bond_angstrom": 1.857, "share_of_its_oxygens_on_Si": 0.38, "share_of_its_oxygens_on_Hf": 0.54}}, "Si_O_Si_bridges": 44, "oxygens_on_one_Si": 8, "O_O_bonds": 0}, "structure_from_the_learned_potentials": {"cell_angstrom": [10.5, 10.5, 28.0], "elements": "O O O O Si O O Si Si Si O O Si O O O O Si Si O O O O O Si Si O Si O O O O O Si Si Si O Si Si Si Si O O O O O O Si O O O O O O O O O O Si Si Si O O Si O O Si O O O Si O O O Hf O O Hf O O O Hf O O Hf O Hf Hf O O O O Hf Hf Hf O O O Hf Hf O O O O O O O Hf Hf Hf Hf O O Hf Hf O O O O Hf O O Hf Hf O Hf O Hf O O O Hf O O O O O O Hf O O O O O O Ca O O Ga O Ga Ga Ca O O Ca Ca Ga O O O O", "tags": "010010111110011101101110100110101000000001110010011010100001000001101110212112121222212221121112211222222211111112221111121121121212121222221211111111111111111111", "positions_angstrom": [[6.782, 2.084, 7.326], [9.643, 8.082, 10.413], [2.41, 1.189, 8.123], [6.141, 0.869, 5.086], [2.184, 7.743, 13.343], [6.708, 7.78, 6.355], [7.059, 7.308, 10.397], [0.79, 2.77, 11.304], [10.38, 5.097, 9.588], [9.43, 0.715, 11.869], [4.082, 4.176, 12.803], [4.824, 8.987, 5.207], [7.979, 6.825, 6.773], [5.328, 2.242, 11.776], [4.865, 6.206, 9.461], [2.428, 6.148, 13.386], [10.348, 5.186, 8.008], [2.406, 0.531, 9.613], [8.505, 7.177, 9.678], [9.706, 1.882, 7.729], [1.56, 1.499, 10.636], [0.791, 1.667, 17.264], [8.871, 5.599, 10.009], [5.014, 4.557, 7.523], [5.247, 0.801, 10.995], [10.426, 5.354, 6.393], [1.465, 5.712, 5.941], [2.584, 4.525, 13.392], [2.015, 9.481, 9.238], [2.702, 5.34, 8.219], [0.86, 6.123, 10.374], [10.083, 3.88, 5.836], [1.614, 3.739, 12.319], [9.359, 0.531, 8.563], [7.016, 2.098, 5.713], [4.957, 0.007, 5.814], [5.346, 5.989, 5.265], [6.513, 0.741, 8.183], [1.21, 9.049, 7.847], [5.143, 7.518, 5.874], [9.977, 2.309, 6.182], [8.026, 0.64, 12.74], [10.437, 10.199, 12.542], [1.093, 8.155, 14.482], [9.336, 6.486, 5.897], [7.905, 10.429, 8.202], [3.816, 0.466, 10.359], [2.366, 6.455, 7.092], [0.948, 1.643, 5.847], [4.931, 7.105, 11.898], [6.205, 1.037, 9.723], [7.331, 5.355, 6.962], [1.567, 8.082, 11.879], [8.602, 1.874, 5.373], [4.053, 3.811, 10.05], [1.222, 7.476, 7.637], [6.362, 3.542, 5.313], [3.753, 7.246, 6.738], [2.174, 0.802, 6.527], [5.781, 6.386, 10.77], [5.979, 4.816, 6.243], [10.334, 9.829, 8.122], [5.356, 10.391, 7.412], [4.13, 4.898, 8.84], [1.809, 9.721, 6.499], [3.464, 8.714, 13.69], [4.892, 3.762, 11.471], [3.577, 0.885, 5.707], [9.327, 0.725, 10.199], [6.145, 4.838, 11.305], [0.258, 7.301, 11.334], [8.545, 7.534, 8.092], [7.696, 5.56, 21.087], [5.998, 6.909, 19.251], [2.444, 6.679, 21.384], [5.928, 9.428, 18.975], [2.518, 4.114, 18.704], [9.446, 1.428, 21.385], [9.42, 9.481, 18.9], [7.694, 8.086, 20.895], [0.002, 4.34, 17.739], [4.194, 4.096, 22.484], [4.186, 2.839, 20.901], [5.944, 8.052, 22.847], [2.444, 1.431, 21.385], [4.356, 6.806, 17.231], [5.946, 6.678, 21.379], [4.193, 9.345, 22.482], [2.447, 5.245, 22.914], [9.44, 1.907, 19.18], [9.998, 2.276, 12.166], [0.691, 8.086, 20.898], [7.675, 8.353, 18.713], [2.438, 0.38, 17.47], [4.203, 3.064, 18.768], [5.947, 5.244, 22.907], [0.692, 2.837, 20.903], [7.647, 9.706, 17.046], [5.982, 0.395, 17.569], [5.945, 1.428, 21.384], [9.445, 2.801, 22.855], [2.442, 8.053, 22.853], [5.944, 10.492, 22.91], [2.445, 10.494, 22.911], [4.194, 0.314, 21.092], [7.694, 2.836, 20.9], [7.424, 7.053, 16.99], [9.42, 5.851, 17.228], [7.58, 2.994, 18.82], [0.867, 2.959, 18.805], [4.15, 8.14, 18.722], [9.259, 0.604, 15.406], [4.208, 1.587, 17.359], [0.694, 9.341, 22.482], [7.695, 9.341, 22.48], [9.445, 10.491, 22.912], [5.961, 1.665, 19.247], [4.665, 4.132, 16.979], [7.796, 4.552, 17.567], [9.464, 0.469, 17.461], [9.294, 6.903, 19.097], [7.695, 0.311, 21.093], [7.664, 10.385, 14.539], [5.93, 5.556, 17.678], [9.444, 8.05, 22.85], [0.745, 8.262, 18.672], [2.434, 6.984, 19.244], [7.696, 4.094, 22.48], [7.631, 1.683, 17.344], [9.443, 5.244, 22.909], [5.881, 4.207, 19.209], [0.695, 4.093, 22.486], [2.485, 1.604, 19.247], [5.943, 2.804, 22.852], [2.513, 4.03, 14.9], [0.695, 0.31, 21.092], [0.696, 5.558, 21.093], [2.443, 2.803, 22.857], [9.446, 6.677, 21.38], [4.186, 8.088, 20.898], [0.688, 9.725, 17.07], [4.194, 5.562, 21.092], [9.44, 5.849, 15.186], [2.888, 0.504, 15.317], [2.491, 9.424, 18.848], [4.248, 2.614, 15.305], [0.612, 6.986, 17.156], [8.481, 8.465, 14.53], [5.117, 8.603, 12.787], [4.294, 9.528, 17.024], [9.961, 7.364, 14.326], [7.074, 7.338, 15.144], [8.324, 4.993, 13.213], [6.714, 5.85, 14.276], [5.92, 8.771, 14.491], [2.452, 5.505, 16.944], [0.78, 10.486, 14.557], [4.358, 9.846, 15.198], [0.225, 3.617, 10.053], [5.595, 10.156, 12.049], [9.922, 6.65, 12.59], [5.855, 0.666, 15.324]]}, "structure_after_r2SCAN": {"cell_angstrom": [10.5, 10.5, 28.0], "elements": "O O O O Si O O Si Si Si O O Si O O O O Si Si O O O O O Si Si O Si O O O O O Si Si Si O Si Si Si Si O O O O O O Si O O O O O O O O O O Si Si Si O O Si O O Si O O O Si O O O Hf O O Hf O O O Hf O O Hf O Hf Hf O O O O Hf Hf Hf O O O Hf Hf O O O O O O O Hf Hf Hf Hf O O Hf Hf O O O O Hf O O Hf Hf O Hf O Hf O O O Hf O O O O O O Hf O O O O O O Ca O O Ga O Ga Ga Ca O O Ca Ca Ga O O O O", "tags": "010010111110011101101110100110101000000001110010011010100001000001101110212112121222212221121112211222222211111112221111121121121212121222221211111111111111111111", "positions_angstrom": [[6.782, 2.084, 7.326], [9.692, 8.079, 10.336], [2.41, 1.189, 8.123], [6.141, 0.869, 5.086], [2.251, 7.808, 13.199], [6.708, 7.78, 6.355], [7.087, 7.285, 10.393], [0.832, 2.767, 11.268], [10.387, 5.071, 9.58], [9.439, 0.721, 11.818], [4.108, 4.19, 12.76], [4.824, 8.987, 5.207], [7.979, 6.825, 6.773], [5.28, 2.205, 11.785], [4.881, 6.198, 9.448], [2.493, 6.212, 13.291], [10.348, 5.186, 8.008], [2.434, 0.513, 9.602], [8.531, 7.164, 9.671], [9.706, 1.882, 7.729], [1.621, 1.5, 10.626], [0.845, 1.771, 16.956], [8.888, 5.587, 10.009], [5.014, 4.557, 7.523], [5.271, 0.79, 10.958], [10.426, 5.354, 6.393], [1.465, 5.712, 5.941], [2.596, 4.59, 13.296], [2.029, 9.472, 9.222], [2.702, 5.34, 8.219], [0.903, 6.1, 10.301], [10.083, 3.88, 5.836], [1.65, 3.814, 12.202], [9.359, 0.531, 8.563], [7.016, 2.098, 5.713], [4.957, 0.007, 5.814], [5.346, 5.989, 5.265], [6.513, 0.741, 8.183], [1.21, 9.049, 7.847], [5.143, 7.518, 5.874], [9.977, 2.309, 6.182], [8.016, 0.719, 12.617], [10.391, 10.119, 12.422], [1.174, 8.257, 14.32], [9.336, 6.486, 5.897], [7.905, 10.429, 8.202], [3.848, 0.415, 10.329], [2.366, 6.455, 7.092], [0.948, 1.643, 5.847], [4.985, 7.007, 11.903], [6.204, 1.121, 9.695], [7.331, 5.355, 6.962], [1.655, 8.101, 11.72], [8.602, 1.874, 5.373], [4.046, 3.789, 10.026], [1.222, 7.476, 7.637], [6.362, 3.542, 5.313], [3.753, 7.246, 6.738], [2.174, 0.802, 6.527], [5.826, 6.328, 10.747], [5.979, 4.816, 6.243], [10.334, 9.829, 8.122], [5.356, 10.391, 7.412], [4.13, 4.898, 8.84], [1.809, 9.721, 6.499], [3.535, 8.78, 13.498], [4.906, 3.734, 11.434], [3.577, 0.885, 5.707], [9.345, 0.792, 10.165], [6.178, 4.766, 11.224], [0.33, 7.312, 11.234], [8.545, 7.534, 8.092], [7.748, 5.654, 20.783], [6.046, 7.002, 18.948], [2.496, 6.773, 21.08], [5.985, 9.531, 18.694], [2.575, 4.193, 18.405], [9.498, 1.522, 21.081], [9.452, 9.582, 18.606], [7.746, 8.18, 20.591], [0.037, 4.442, 17.532], [4.246, 4.19, 22.18], [4.238, 2.933, 20.596], [5.997, 8.146, 22.542], [2.496, 1.524, 21.081], [4.425, 6.9, 16.928], [5.998, 6.772, 21.074], [4.246, 9.439, 22.178], [2.499, 5.339, 22.609], [9.49, 1.993, 18.875], [10.107, 2.232, 12.189], [0.743, 8.18, 20.593], [7.714, 8.452, 18.436], [2.493, 0.474, 17.201], [4.264, 3.165, 18.47], [6.0, 5.338, 22.603], [0.744, 2.93, 20.598], [7.679, 9.799, 16.727], [6.017, 0.492, 17.294], [5.998, 1.522, 21.079], [9.497, 2.895, 22.551], [2.494, 8.146, 22.549], [5.996, 10.586, 22.606], [2.498, 10.588, 22.607], [4.246, 0.407, 20.787], [7.746, 2.93, 20.595], [7.509, 7.143, 16.75], [9.465, 5.943, 17.019], [7.63, 3.079, 18.521], [0.929, 3.04, 18.515], [4.202, 8.219, 18.425], [9.32, 0.693, 15.16], [4.265, 1.681, 17.072], [0.746, 9.435, 22.178], [7.747, 9.434, 22.176], [9.498, 10.585, 22.608], [6.015, 1.766, 18.949], [4.736, 4.214, 16.68], [7.851, 4.633, 17.285], [9.525, 0.58, 17.193], [9.35, 7.006, 18.84], [7.747, 0.405, 20.789], [7.702, 10.397, 14.411], [5.991, 5.634, 17.373], [9.496, 8.143, 22.546], [0.794, 8.373, 18.389], [2.488, 7.069, 18.923], [7.748, 4.188, 22.176], [7.663, 1.781, 17.033], [9.496, 5.337, 22.605], [5.932, 4.309, 18.915], [0.747, 4.187, 22.182], [2.542, 1.689, 18.947], [5.996, 2.898, 22.547], [2.475, 4.073, 14.784], [0.747, 0.404, 20.788], [0.749, 5.652, 20.789], [2.496, 2.897, 22.553], [9.499, 6.771, 21.076], [4.238, 8.182, 20.593], [0.739, 9.83, 16.8], [4.246, 5.656, 20.788], [9.532, 5.91, 14.995], [2.938, 0.603, 15.051], [2.543, 9.517, 18.573], [4.3, 2.703, 15.029], [0.641, 7.104, 16.879], [8.531, 8.492, 14.303], [5.202, 8.565, 12.659], [4.322, 9.617, 16.77], [10.05, 7.453, 14.181], [7.137, 7.358, 14.911], [8.495, 4.943, 13.204], [6.8, 5.794, 14.177], [5.982, 8.773, 14.345], [2.493, 5.634, 16.707], [0.832, 10.604, 14.352], [4.386, 9.929, 14.95], [0.196, 3.581, 10.031], [5.702, 10.095, 11.908], [10.025, 6.657, 12.49], [5.87, 0.719, 15.062]]}, "run_times": ["melt and quench of 2 cells with the learned potential PET-MAD, 64 runs (162 atoms): 1,924 to 5,153 s each on 4 vCPUs (AMD EPYC, Intel Xeon).", "r²SCAN relaxation, 127 runs (162 atoms): 104 to 951 s each on 16 vCPUs (AMD EPYC, Intel Xeon).", "HSE06 single point, 4 runs (162 atoms): 453 to 1,264 s each on 16 vCPUs (AMD EPYC, Intel Xeon)."]}